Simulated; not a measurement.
{"formula": "LiTlBaCl4", "space_group": "P2_1/m", "property": "relaxed structure and formation energy", "method": {"name": "r²SCAN+rVV10", "program": "our DFT code"}, "notes": ["A learned potential took the relaxation's first steps, and DFT finished it. No distortion of lower symmetry was looked for, except any that an order of spins or orbitals brings, so the crystal may be unstable against one.", "The values with spin–orbit coupling rest on a further run, with no atom moved. All the others leave it out. In our tests on six compounds, our DFT code and VASP differed by 0.01 eV per atom on average in the coupling's effect on the formation energy.", "The hull is built from a list of measured and predicted phases of these elements, in the same method. Most of those were relaxed by a learned potential and then loosely by DFT, which in a few left the potential's cell as it was.", "Without spin–orbit coupling, which lowers free atoms of Tl, Pb, Bi and Po, the cohesive energy is too high.", "A label such as Cl1 counts that element's sites, in the structure's order.", "The formation energy is relative to bcc Li, hcp Tl, bcc Ba and Cl₂ molecules.", "Our list of phases has no other structure of this formula, so none was compared.", "Without spin–orbit coupling, the gap in r²SCAN+rVV10 of a halide of Tl or Pb is typically about 10% too narrow.", "With spin–orbit coupling a gap in r²SCAN+rVV10 is usually too narrow, so it needn't be nearer the real one than the gap without."], "values": {"formation_energy_eV_per_atom": -2.19, "energy_above_hull_meV_per_atom": 62, "cohesive_energy_eV_per_atom": 3.83, "band_gap_eV": 4.96, "gap_is_direct": false, "least_direct_gap_eV": 5.07, "density_g_per_cm3": 4.21, "volume_Å3_per_atom": 27.66, "magnetic_order": "none", "formation_energy_with_spin_orbit_eV_per_atom": -2.163, "band_gap_with_spin_orbit_eV": 4.56, "least_direct_gap_with_spin_orbit_eV": 4.67, "dimensions_of_bonding": 3, "is_polar": false, "nearest_neighbours_Å": {"Li–Cl": 2.28, "Ba–Cl": 3.05, "Tl–Cl": 3.1}, "neighbours": {"Li": "4 Cl (3 at 2.28 and 1 at 2.36 Å) [LiCl₄ tetrahedron, angles 98 to 118°]", "Tl": "8 Cl at 3.10 to 3.51 Å", "Ba": "8 Cl (6 at 3.05 to 3.11 and 2 at 3.56 Å) [1 more Cl at 4.10 Å]", "Cl1": "1 Li at 2.36 Å, 3 Ba (1 at 3.10 and 2 at 3.56 Å) and 1 Tl at 3.29 Å", "Cl2": "1 Li at 2.28 Å, 1 Ba at 3.05 Å and 3 Tl (1 at 3.10 and 2 at 3.51 Å)", "Cl3": "1 Li at 2.28 Å, 2 Ba at 3.11 Å and 2 Tl at 3.27 and 3.45 Å"}, "shortest_distances_of_other_pairs_Å": {"Li–Ba": 3.7, "Li–Tl": 3.75}, "lowest_mixture_of_other_formulas": [{"formula": "BaCl2", "space_group": "Pnma", "share_of_atoms": 0.429, "formation_energy_eV_per_atom": -3.03, "structure_is_from": "the Materials Project"}, {"formula": "LiCl", "space_group": "Fm-3m", "share_of_atoms": 0.286, "formation_energy_eV_per_atom": -2.126, "structure_is_from": "the Materials Project"}, {"formula": "TlCl", "space_group": "Pm-3m", "share_of_atoms": 0.286, "formation_energy_eV_per_atom": -1.214, "structure_is_from": "the Materials Project"}], "energy_above_that_mixture_meV_per_atom": 62}, "structure": {"cell": {"a": 6.939, "b": 6.779, "c": 8.694, "beta": 108.72}, "sites": [["Li", "2e", 0.2057, 0.25, 0.2839], ["Tl", "2e", 0.7196, 0.25, 0.9339], ["Ba", "2e", 0.7688, 0.25, 0.4486], ["Cl", "2e", 0.3903, 0.25, 0.5641], ["Cl", "2e", 0.4163, 0.25, 0.1292], ["Cl", "4f", 0.0193, 0.0042, 0.7481]], "relaxed_in": "r²SCAN+rVV10", "before_relaxation": {"source": "a calculated one from the Alexandria database", "space_group": "P2_1/m", "cell": {"a": 7.233, "b": 6.948, "c": 8.901, "beta": 107.72}, "sites": [["Li", "2e", 0.2213, 0.25, 0.2974], ["Tl", "2e", 0.7152, 0.25, 0.9333], ["Ba", "2e", 0.7683, 0.25, 0.4441], ["Cl", "2e", 0.4101, 0.25, 0.5697], ["Cl", "2e", 0.425, 0.25, 0.1377], ["Cl", "4f", 0.0012, 0.0008, 0.7339]]}}, "notes_on_the_results": {"notes": ["Through its 4 Cl, Li shares edges with 3 Tl and 4 Ba, and corners with 2 Tl. Through its 8 Cl, Tl shares faces with 2 Ba, edges with 3 Li, 4 Tl and 2 Ba, and corners with 2 Li, 2 Tl and 4 Ba. Through its 8 Cl, Ba shares faces with 2 Tl, edges with 4 Li, 2 Tl and 4 Ba, and corners with 4 Tl and 2 Ba.", "No moments survive from a start with parallel spins.", "The band gap is indirect, from a point near k = (0, 0.42, 0.5) to a point near k = (0.48, 0.4, −0.01). The least direct gap lies at a point near k = (0.44, 0.42, 0.04). Here k is in the reciprocal axes of the conventional cell."], "on_the_method": {"known_error": "On compounds with a large volume per atom in our tests, it missed measured formation enthalpies by 0.06 eV per atom and volumes by 1.7% on average. Its competing phases and elements may have used any of our builds. Put on one zero, their energies agreed within 0.13 meV per atom in nine of ten, but about one magnetic run in fifty ended in another state."}}, "run_times": {"relaxation_and_ground_state": ["The learned potential PET-MAD, first guess at the structure, which DFT may not use (14 atoms): 9 s on 4 vCPUs (AMD EPYC).", "Our DFT code, r²SCAN+rVV10 single point, 2 runs (14 atoms): 9 s (3×3×3 k-mesh) and 21 s (24 k-points, spin-polarised) on 4 vCPUs (Intel Xeon).", "Our DFT code, r²SCAN+rVV10 relaxation, 2 runs (14 atoms): 8 s (96 k-points, 2 steps) and 17 s (24 k-points, 8 steps) on 16 vCPUs (Intel Xeon).", "Our DFT code, r²SCAN+rVV10 single point with band energies, 3 runs (14 atoms, 24 k-points): from 7 s (bands at 50 k-points) to 20 s (bands at 84 k-points) on 16 vCPUs, summing to 37 s.", "Our DFT code, r²SCAN+rVV10+SOC single point with band energies, 2 runs (14 atoms, 3×3×3 k-mesh): 9 s (bands at 15 k-points) and 19 s (with a search for the band edges over many further k-points) on 16 vCPUs (Intel Xeon).", "Together these used 27 vCPU-minutes."]}}